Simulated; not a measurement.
{"formula": "AuPO4", "space_group": "C2/c", "property": "electronic permittivity and Born charges", "method": {"name": "HSE06 perturbation theory, with the ions held, on the structure from r²SCAN", "program": "dft", "known_error": "In our tests of HSE06 on 19 crystals without moments, the electronic permittivity was typically 2% from the measured one, and at worst 35% too low."}, "notes": ["The indices and the reflectance, at normal incidence, hold well below the gap and above the vibrations, and the polarisability is by Clausius and Mossotti's relation. A single permittivity is a mean over directions, and the single index and the reflectance follow from the mean electronic permittivity. The principal indices are listed lowest first, and the birefringence is their spread.", "Tensors have x along a and y in the plane of a and b, and a Born tensor is that of the atom at its site's listed position, with a row for each direction of the field. An element's sites are numbered in the structure's order.", "The structure's stability wasn't tested in HSE06.", "The values leave out spin–orbit coupling.", "The remaining notes are on the crystal's structure and ground state.", "In our tests on compounds of Rh, Ir, Pd, Pt or Au with oxygen or a halogen, the gap in r²SCAN was typically 30 to 50% narrower than HSE06's, which may itself be too wide."], "values": {"electronic_permittivity": 3.49, "refractive_index": 1.87, "principal_refractive_indices": [1.748, 1.856, 1.996], "birefringence": 0.248, "reflectance_below_the_gap": 0.092, "electronic_polarisability_Å3_per_formula_unit": 9.21, "electronic_permittivity_tensor": [[3.67, 0, -0.27], [0, 3.05, 0], [-0.27, 0, 3.76]], "born_charges_e": [{"site": "Au", "mean": 2.57, "tensor": [[3.01, 0.9, -0.12], [1.34, 1.81, 0.51], [-0.5, 0.65, 2.89]]}, {"site": "P", "mean": 4.3, "tensor": [[4.33, 0, -2.3], [0, 4.11, 0], [1.91, 0, 4.45]]}, {"site": "O1", "mean": -1.76, "tensor": [[-1.96, -0.64, 1.42], [-0.42, -1.33, 0.87], [0.49, 0.77, -1.98]]}, {"site": "O2", "mean": -1.68, "tensor": [[-1.7, -0.78, -0.21], [-0.97, -1.64, -0.68], [-1.19, -0.96, -1.7]]}]}, "structure": {"cell": {"a": 7.73, "b": 5.743, "c": 7.73, "beta": 97.72}, "sites": [["Au", "4c", 0.25, 0.25, 0], ["P", "4e", 0, 0.0757, 0.25], ["O", "8f", 0.0205, 0.2267, 0.0882], ["O", "8f", 0.1693, 0.069, 0.7858]], "relaxed_in": "r²SCAN", "starting_structure": "a calculated one from the Materials Project"}, "ground_state": {"method": "r²SCAN", "program": "dft", "energy_above_hull_meV_per_atom": 0, "magnetic_order": "none"}, "run_times": {"this_property": ["HSE06 single point (12 atoms, 30 k-points): 13 s on 16 vCPUs (AMD EPYC).", "HSE06 DFPT permittivity and Born charges with their ground state (12 atoms, 30 k-points): 4.3 min on 16 vCPUs (AMD EPYC).", "Together these used 73 vCPU-minutes."]}}